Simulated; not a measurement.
{"molecule": "FeBr2", "what": "The cross section and rate for the ionisation of iron dibromide by electrons, with its polarisability, in the gas", "formula": "Br2Fe", "about": "Each species is calculated as one molecule in vacuum, in its lowest form found. Molecules are chosen to fill series, and some have never been made.", "series": ["The ions of MBr2, in the gas", "The ions of FeX2, in the gas", "The ions of FeBrₙ, in the gas", "The ions of FeBr2(CO)ₙ, in the gas"], "method": {"structure": "The lowest form found of the neutral, a quintet, from starts that the learned potential OrbMol-v2 proposed. It was relaxed in ωB97X-D3(BJ), in PySCF.", "cross_section": "The binary-encounter-Bethe (BEB) model of Kim and Rudd (Phys. Rev. A 50, 3954), a formula with no fitted constant, on the binding and kinetic energies of Hartree–Fock orbitals from PySCF 2.15.1. Those are in def2-TZVP. The level with the largest share (100%) of the orbital that ωB97X-D3(BJ)'s ion lacks is moved to ωB97M-V's vertical ionisation energy, as is any that lies above that, and the others keep Hartree–Fock's energies, which are often too deep. The rates depend strongly on those levels, so they're rougher than the peak. It's the total over all the ions that a collision gives, but leaves out excitation followed by autoionisation. Orbitals of like energies are listed together. Atoms beyond Ne have that basis uncontracted, and SBKJC core potentials, after Huo and Kim (Chem. Phys. Lett. 319, 576). Ionisation from those cores is left out.", "on_G₀W₀'s_levels": "The same sum, on ωB97X-D3(BJ)'s orbitals in that basis, with their binding energies from PySCF's G₀W₀ (density-fitted, by analytic continuation), and with no level moved. Each estimates a band of the photoelectron spectrum, without spin–orbit coupling, though beyond about 20 eV a real band often breaks up into satellites. Levels that DFT puts deeper than 40 eV only keep DFT's energies, and are marked so. A level's make-up is Löwdin's, in the free atoms' orbitals. Each spin has levels of its own, which only roughly stand for the ion's multiplets.", "dipole_and_polarisability": "ωB97M-V without its VV10 term, in PySCF, with all electrons in x2c-TZVPPall and diffuse functions. The polarisability is the electronic part alone, from the dipole in small static fields."}, "checks_against_measurements": ["On 1 measured peak cross section of a transition metal's compound, BEB on Hartree–Fock's levels is off by 0.30 Å² (2.0%), but that is too few to judge. BEB on G₀W₀'s levels is off by 9.7%.", "The rates, and the cross sections away from the peak, aren't checked.", "On 23 measured first photoelectron bands of transition metals' compounds (mostly closed shells), G₀W₀ is off by a mean of 0.25 eV (2.6%) and at most 0.7 eV, which passes the limit of 5% that was set beforehand. Their deeper levels aren't checked.", "On 16 measured polarisabilities (of hydrides, halides, three metallocenes and OsO4), ωB97M-V is off by a mean of 0.31 Å³ (3.6%), which passes the limit of 6% that was set beforehand, as do its trends. It had no case like this one, so this counts as unchecked."], "vertical_ionisation_energy_eV": {"ωB97M-V": 10.2, "PBE0-D3(BJ)": 9.76, "r²SCAN-D4": 9.32, "B2GP-PLYP-D3(BJ)": 9.99, "CCSD(T)": 9.87}, "Hartree–Fock_orbitals_[binding_eV,kinetic_eV,electrons]": [[11.2, 23.9, 2], [11.5, 17.4, 6], [12.3, 20.4, 2], [13.0, 27.9, 1], [13.6, 21.1, 1], [14.5, 182.6, 1, "moved to the ionisation energy"], [18.4, 194.9, 1], [19.7, 198.0, 1], [20.6, 191.0, 3], [27.6, 13.8, 3], [27.9, 18.5, 1], [69.3, 102.1, 1], [71.1, 102.9, 2], [82.2, 104.9, 2], [84.4, 106.2, 1], [112.0, 55.8, 1], [122.4, 56.8, 1]], "BEB_cross_section_Å²": {"12 eV": 0.307, "15 eV": 2.27, "20 eV": 5.09, "30 eV": 8.38, "50 eV": 10.7, "70 eV": 10.9, "100 eV": 10.4, "200 eV": 8.07, "500 eV": 4.77, "1000 eV": 2.92}, "its_peak": {"eV": 64, "Å²": 10.9}, "BEB_rate_coefficient_for_Maxwellian_electrons_m³_per_s": {"kT = 2 eV": {"value": 2.9e-16, "with_the_methods'_highest_and_lowest_ionisation_energies": [2.9e-16, 3e-16]}, "kT = 3 eV": {"value": 2.6e-15, "with_the_methods'_highest_and_lowest_ionisation_energies": [2.6e-15, 2.7e-15]}, "kT = 5 eV": {"value": 1.7e-14, "with_the_methods'_highest_and_lowest_ionisation_energies": [1.7e-14, 1.8e-14]}, "kT = 10 eV": {"value": 8.6e-14, "with_the_methods'_highest_and_lowest_ionisation_energies": [8.6e-14, 8.6e-14]}}, "on_G₀W₀'s_levels": {"G₀W₀_levels_[binding_eV,kinetic_eV,electrons,make-up]": [[10.5, 183.4, 1, "100% Fe 3d"], [10.7, 35.9, 2, "94% Br 4p"], [11.0, 17.2, 2, "98% Br 4p"], [11.2, 24.5, 2, "90% Br 4p"], [11.3, 17.3, 2, "99% Br 4p"], [11.8, 20.8, 2, "97% Br 4p"], [12.2, 54.7, 1, "57% Br 4p, 24% Fe 4s"], [13.1, 28.5, 1, "75% Br 4p"], [13.2, 193.3, 1, "100% Fe 3d"], [14.3, 196.9, 1, "100% Fe 3d"], [14.9, 182.3, 2, "94% Fe 3d"], [15.2, 151.3, 1, "77% Fe 3d"], [23.9, 14.6, 4, "94% Br 4s"], [63.2, 102.6, 3, "100% Fe 3p", "DFT's"], [68.2, 104.3, 2, "100% Fe 3p", "DFT's"], [69.7, 105.0, 1, "100% Fe 3p", "DFT's"], [98.8, 55.6, 1, "99% Fe 3s", "DFT's"], [103.9, 56.4, 1, "99% Fe 3s", "DFT's"]], "BEB_cross_section_Å²": {"12 eV": 0.532, "15 eV": 2.6, "20 eV": 5.54, "30 eV": 9.05, "50 eV": 11.5, "70 eV": 11.8, "100 eV": 11.3, "200 eV": 8.9, "500 eV": 5.31, "1000 eV": 3.26}, "its_peak": {"eV": 66, "Å²": 11.8}, "BEB_rate_coefficient_for_Maxwellian_electrons_m³_per_s": {"kT = 2 eV": 3.6e-16, "kT = 3 eV": 3.1e-15, "kT = 5 eV": 1.9e-14, "kT = 10 eV": 9.3e-14}, "agreement": "Its first level, at 10.47 eV, is 3% above ωB97M-V's vertical ionisation energy without its spin–orbit shift. Its peak is 8% above that on Hartree–Fock's levels, and its rate at kT = 3 eV is 16% above theirs."}, "in_ωB97M-V": {"dipole_moment_D": 0.0, "mean_polarisability_Å³": 10.6}, "atoms_in_ωB97X-D3(BJ)_Å": "Fe 0.000 0.000 0.000; Br 2.132 -0.194 0.783; Br -2.132 0.194 -0.783", "run_times": ["ωB97X-D3(BJ) relaxations of a neutral species, with its vibrations, and its single points in four functionals and with spin–orbit coupling, and its ions at that structure, its Hartree–Fock orbitals and its dipole in small fields, in PySCF (3 atoms): 544 s on 4 vCPUs (AMD EPYC).", "ωB97X-D3(BJ) single points of a neutral and its cation, with the neutral's Hartree–Fock orbitals and G0W0 levels, in PySCF (3 atoms): 58 s on 4 vCPUs (AMD EPYC)."]}